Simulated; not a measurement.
{"material": "CrP₂ on α-Ga₂O₃(0001)", "family": "contacts to zinc oxide and gallium oxide", "design": {"semiconductor": "alpha-Ga2O3", "face": "(0001)", "contact": "CrP2"}, "name": "CrP₂ on α-Ga₂O₃(0001)", "semiconductor": "alpha-Ga2O3", "semiconductor_face": "(0001)", "contact": "CrP2", "contact_structure": "relaxed from COD 2107004", "contact_space_group": "C2/m", "spin": "none, so any magnetic order is left out", "terminating_element": null, "segregated_element": null, "method": "Periodic cells of alternating semiconductor and contact, each with two interfaces and its own orientation of the contact, which takes the strain. The learned potential PET-MAD chose each cell's endings and arrangement. Our DFT code then relaxed all but the semiconductor's middle in r²SCAN (PAW, 480 eV). A barrier joins r²SCAN's Fermi level to the bulk's HSE06 band edges through the electrostatic potential in that middle, with spin–orbit coupling in the valence edge. It and the interface energy are means of the cell's two interfaces. The interface energy is against the bulk semiconductor and the strained contact, whose strain energy is the learned potential's, at the chemical potentials given, which are in the middle of any range that is left free, and against the pure element for any added atoms. That with no reservoir has each cell at the potentials that favour it least, of those that the two crystals allow. A relaxation has settled once its forces are under 0.12 eV/Å and the next step promises under 0.03 eV, or once they are under 0.35 eV/Å and two steps have gained under 0.03 eV.", "check_against_measurements": {"summary": "This method failed its comparison with measurements on such contacts. Against published electron barriers of 28 contacts on ZnO and β-Ga₂O₃, it was 0.57 eV off (root mean square), and 0.28 eV too low on average. The difference between two contacts was 0.75 eV off, which is worse than the 0.25 eV of predicting none, as it makes barriers vary with the metal far more than measured ones do. Compounds and interface energies are unchecked. That comparison came before the search was made to favour stoichiometric faces, and a rerun of most of its cases was still worse than predicting none. The calculated gaps of ZnO and β-Ga₂O₃ are only 2.50 and 4.19 eV, against a measured 3.35 (as quoted in Allen's thesis, University of Canterbury, 2008) and 4.88 (as quoted by Mock et al., Physical Review B 96, 245205, 2017), so hole barriers are probably too low. So these values are this method's, and aren't known to be a real contact's.", "properties": {}}, "notes": ["every interface is clean and at 0 K; the search lets the outer 3 to 4 Å of each crystal mix, which for a reactive metal can take up most or all of the contact, as that may be only 11 Å thick", "the search is short and can miss the lowest arrangement, and the barriers have no image lowering or band bending", "the k-mesh is shifted to leave out the zone's centre, so states at a band's very edge aren't sampled; a negative barrier means that the Fermi level lies in the band, and its size is rough", "VASP supplied the band edges' small steps from the k-mesh to the true extrema, and the spin–orbit shift", "in choosing the cells, any more or less O than a stoichiometric face has was priced at whichever end of the semiconductor's range of chemical potentials favours it least"], "caution": "Some of these results are doubtful; see the notes after them.", "electron_barrier_eV": 1.11, "hole_barrier_eV": 3.51, "hse06_band_gap_eV": 4.62, "interface_energy_J_per_m2": 1.67, "interface_energy_with_no_reservoir_J_per_m2": 2.04, "values_are": "means over the cells", "cells_without_a_result": 0, "barrier_standard_error_eV": 0.99, "barrier_standard_error_is": "from the difference between a cell's two interfaces", "chemical_potentials_against_the_elements_eV": {"Ga": -2.59, "O": -1.72, "Cr": -0.66, "P": -0.33}, "cells": [{"contact_face": "(001)", "contact_strains_percent": [6.2, -0.6], "area_angstrom2": 64.5, "formula": "Cr20Ga60O92P40", "electron_barrier_eV": 0.49, "hole_barrier_eV": 4.14, "interface_energy_J_per_m2": 1.51, "rough_electron_barriers_at_the_semiconductors_upper_and_lower_faces_from_the_field_in_its_middle_eV": [0.05, 0.93], "k_mesh": [4, 4, 1], "largest_force_eV_per_angstrom": 0.098, "relaxation_settled": true, "thickest_mixed_layer_angstrom": 0.0, "contact_atoms": 60, "contact_atoms_over_3.6_angstrom_from_the_semiconductors": 32, "structure_from_the_learned_potential": {"lattice_angstrom": [[0.0, 8.633, 0.0], [-7.476, -4.317, 0.0], [-1.241, -4.26, 36.429]], "species": ["P", "P", "P", "P", "P", "Cr", "Cr", "Cr", "Cr", "Cr", "P", "P", "P", "P", "P", "O", "O", "O", "O", "O", "O", "Ga", "Ga", "Ga", "Ga", "Ga", "Ga", "O", "O", "O", "O", "O", "O", "O", "O", "O", "Ga", "Ga", "Ga", "Ga", "Ga", "Ga", "O", "O", "O", "O", "O", "O", "O", "O", "O", "Ga", "Ga", "Ga", "Ga", "Ga", "Ga", "O", "O", "O", "O", "O", "O", "O", "O", "O", "Ga", "Ga", "Ga", "Ga", "Ga", "Ga", "O", "O", "O", "O", "O", "O", "O", "O", "O", "Ga", "Ga", "Ga", "Ga", "Ga", "Ga", "O", "O", "O", "O", "O", "O", "O", "O", "O", "Ga", "Ga", "Ga", "Ga", "Ga", "Ga", "O", "O", "O", "O", "O", "O", "O", "O", "O", "Ga", "Ga", "Ga", "Ga", "Ga", "Ga", "O", "O", "O", "O", "O", "O", "O", "O", "O", "Ga", "Ga", "Ga", "Ga", "Ga", "Ga", "O", "O", "O", "O", "O", "O", "O", "O", "O", "Ga", "Ga", "Ga", "Ga", "Ga", "Ga", "O", "O", "O", "O", "O", "O", "O", "O", "O", "Ga", "Ga", "Ga", "Ga", "Ga", "O", "O", "O", "O", "O", "Ga", "P", "P", "P", "P", "P", "Cr", "Cr", "Cr", "Cr", "Cr", "P", "P", "P", "P", "P", "P", "P", "P", "P", "P", "Cr", "Cr", "Cr", "Cr", "Cr", "P", "P", "P", "P", "P", "P", "P", "P", "P", "P", "Cr", "Cr", "Cr", "Cr", "Cr", "P", "P", "P", "P", "P"], "cartesian_positions_angstrom": [[-6.662, -2.885, -14.403], [-2.184, 1.438, -14.406], [-0.663, 5.769, -14.391], [-3.664, 5.751, -14.38], [-5.177, 1.475, -14.371], [-0.668, 3.274, -14.005], [-2.203, -1.028, -13.993], [-5.173, -1.017, -13.991], [-3.651, 3.278, -13.908], [-6.67, 3.289, -13.863], [-3.726, -0.563, -12.29], [-6.654, -0.861, -12.286], [-2.077, 3.414, -12.156], [-0.828, 7.646, -12.159], [-5.081, 3.705, -12.035], [-3.742, 0.784, -11.524], [-2.099, 4.743, -11.305], [-6.651, 0.373, -11.318], [-6.664, -2.048, -11.158], [-3.711, -1.634, -11.064], [-1.084, 0.129, -11.074], [-0.59, 5.73, -10.713], [-5.011, 5.607, -10.583], [-2.27, 1.572, -10.577], [-5.065, 2.795, -9.824], [-2.682, -1.418, -9.427], [-7.318, -1.4, -9.441], [-3.269, 2.747, -9.168], [-5.833, 4.449, -9.122], [-0.789, 4.449, -9.061], [-0.866, 7.015, -9.059], [-3.535, 5.634, -8.991], [-0.969, 1.52, -8.975], [-5.955, 1.454, -8.947], [-3.252, 0.216, -8.922], [-5.591, -1.52, -8.898], [-0.019, 8.617, -8.178], [-2.53, 4.246, -8.16], [-4.978, 0.092, -8.066], [-0.008, 5.756, -7.624], [-2.493, 1.43, -7.554], [-4.976, -2.861, -7.534], [-1.745, 3.003, -6.79], [-4.032, 4.286, -6.776], [-6.727, -2.987, -6.784], [-6.74, 3.018, -6.798], [-1.504, -0.017, -6.786], [-1.749, 5.617, -6.794], [-6.523, 0.002, -6.761], [-4.189, -1.305, -6.717], [-4.212, 1.334, -6.71], [-0.002, 2.887, -5.886], [-2.468, -1.46, -5.883], [-5.013, 2.881, -5.896], [-4.966, -0.006, -5.272], [-7.481, -4.312, -5.326], [-2.502, 4.312, -5.31], [-3.229, -0.13, -4.493], [-0.765, 1.571, -4.526], [-3.472, 2.875, -4.505], [-5.747, 4.195, -4.521], [-3.251, 5.875, -4.505], [-5.962, -1.443, -4.506], [-0.761, 4.188, -4.515], [-5.749, 1.568, -4.51], [-0.972, 7.188, -4.519], [-2.492, 1.439, -3.657], [-4.984, -2.878, -3.657], [0.0, 5.755, -3.657], [0.0, 2.878, -3.064], [-2.492, -1.439, -3.064], [-4.984, 2.878, -3.064], [-6.72, 0.128, -2.24], [-1.736, 2.75, -2.24], [-6.498, -2.878, -2.24], [-1.736, 0.128, -2.24], [-4.228, -1.567, -2.24], [-1.513, 5.755, -2.24], [-4.228, 4.445, -2.24], [-6.72, 2.75, -2.24], [-4.005, 1.439, -2.24], [-4.984, 0.0, -1.417], [-7.476, -4.316, -1.417], [-2.492, 4.316, -1.417], [-2.492, 1.439, -0.823], [-4.984, 5.755, -0.823], [-7.476, 1.439, -0.823], [-0.757, 1.311, 0.0], [-5.741, -1.311, 0.0], [-0.979, 4.316, 0.0], [-3.249, 5.627, 0.0], [-0.757, 7.322, 0.0], [-3.471, 0.0, 0.0], [-5.741, 1.311, 0.0], [-3.249, 3.006, 0.0], [-5.963, 4.316, 0.0], [0.0, 2.878, 0.823], [-2.492, -1.439, 0.823], [-4.984, 2.878, 0.823], [-4.984, 0.0, 1.417], [-7.476, -4.316, 1.417], [-2.492, 4.316, 1.417], [-4.228, 1.567, 2.24], [-6.72, -0.128, 2.24], [-4.005, -1.439, 2.24], [-6.72, -2.75, 2.24], [-1.736, -0.128, 2.24], [-6.498, 2.878, 2.24], [-1.736, 5.884, 2.24], [-4.228, 4.188, 2.24], [-1.513, 2.878, 2.24], [-2.492, 1.439, 3.064], [-4.984, -2.878, 3.064], [0.0, 5.755, 3.064], [0.0, 2.878, 3.657], [-2.492, -1.439, 3.657], [-4.984, 2.878, 3.657], [-5.756, -1.563, 4.524], [-3.234, 0.125, 4.502], [-5.966, 1.439, 4.522], [-0.765, 7.061, 4.519], [-5.744, 4.448, 4.515], [-0.964, 1.446, 4.536], [-3.241, 2.748, 4.519], [-0.759, 4.434, 4.526], [-3.472, 5.769, 4.504], [-4.967, -0.003, 5.283], [-7.48, -4.328, 5.314], [-2.5, 4.334, 5.296], [-2.474, 1.419, 5.884], [-4.977, -2.861, 5.884], [-0.025, 5.761, 5.898], [-4.017, 4.32, 6.72], [-4.225, 1.303, 6.713], [-6.713, 3.016, 6.754], [-4.257, -1.324, 6.779], [-1.717, 5.632, 6.799], [-1.531, 0.017, 6.806], [-6.554, 0.011, 6.809], [-6.695, -3.017, 6.822], [-1.734, 2.989, 6.832], [-4.969, 2.869, 7.455], [0.0, 2.85, 7.567], [-2.501, 7.197, 7.749], [-5.045, 0.007, 8.088], [-2.476, 4.325, 8.121], [-7.467, 4.327, 8.151], [-3.521, 2.919, 8.939], [-3.207, 5.807, 8.963], [-5.741, 1.597, 8.955], [-3.408, -0.174, 8.983], [-0.953, 7.302, 9.015], [-6.073, -1.406, 9.054], [-0.801, 1.58, 9.099], [-5.785, 4.248, 9.154], [-0.83, 4.235, 9.27], [-2.591, 1.358, 9.452], [-4.909, -2.782, 9.517], [-0.048, 5.882, 9.658], [-4.992, 2.834, 10.336], [-0.035, 2.946, 10.543], [-3.518, 1.665, 11.093], [-6.657, 2.286, 11.253], [-4.723, -2.223, 11.317], [-6.467, -0.108, 11.505], [-4.686, 3.99, 11.724], [-2.982, -1.379, 12.026], [-0.39, 1.433, 12.399], [-1.842, 5.303, 12.412], [-6.525, 1.145, 12.445], [-4.869, 5.3, 12.518], [-3.435, 0.849, 12.518], [-6.426, -2.924, 14.155], [-1.888, 1.42, 14.145], [-4.95, 1.362, 14.163], [-3.386, 5.73, 14.207], [-0.438, 5.719, 14.231], [-6.408, 3.231, 14.641], [-3.409, 3.22, 14.634], [-4.939, -1.097, 14.64], [-0.428, 3.245, 14.668], [-1.904, -1.065, 14.716], [-6.403, 0.788, 15.884], [-0.427, 0.801, 15.857], [-1.922, 5.12, 15.904], [-3.424, 0.812, 15.882], [-4.896, 5.124, 15.895], [-6.411, -1.666, 16.534], [-0.422, 6.983, 16.551], [-1.93, 2.644, 16.532], [-3.418, -1.652, 16.543], [-4.915, 2.654, 16.528], [-6.406, 3.409, 18.157], [-0.429, 3.399, 18.15], [-1.92, -0.908, 18.164], [-3.424, 3.4, 18.156], [-4.916, -0.914, 18.153], [-6.408, -2.983, 18.528], [-0.423, 5.633, 18.523], [-1.927, 1.328, 18.534], [-3.413, 5.642, 18.528], [-4.915, 1.316, 18.526], [-6.408, 2.056, 20.135], [-0.426, 2.089, 20.15], [-1.918, 6.374, 20.136], [-3.427, 2.061, 20.136], [-4.919, -2.241, 20.138], [-6.414, -0.387, 20.845], [-0.418, 8.266, 20.759], [-1.893, 3.944, 20.824], [-3.442, -0.371, 20.801], [-4.924, 3.937, 20.741]]}, "structure_relaxed_in_r2scan": {"lattice_angstrom": [[0.0, 8.633, 0.0], [-7.476, -4.317, 0.0], [-1.2, -4.195, 36.312]], "species": ["P", "P", "P", "P", "P", "Cr", "Cr", "Cr", "Cr", "Cr", "P", "P", "P", "P", "P", "O", "O", "O", "O", "O", "O", "Ga", "Ga", "Ga", "Ga", "Ga", "Ga", "O", "O", "O", "O", "O", "O", "O", "O", "O", "Ga", "Ga", "Ga", "Ga", "Ga", "Ga", "O", "O", "O", "O", "O", "O", "O", "O", "O", "Ga", "Ga", "Ga", "Ga", "Ga", "Ga", "O", "O", "O", "O", "O", "O", "O", "O", "O", "Ga", "Ga", "Ga", "Ga", "Ga", "Ga", "O", "O", "O", "O", "O", "O", "O", "O", "O", "Ga", "Ga", "Ga", "Ga", "Ga", "Ga", "O", "O", "O", "O", "O", "O", "O", "O", "O", "Ga", "Ga", "Ga", "Ga", "Ga", "Ga", "O", "O", "O", "O", "O", "O", "O", "O", "O", "Ga", "Ga", "Ga", "Ga", "Ga", "Ga", "O", "O", "O", "O", "O", "O", "O", "O", "O", "Ga", "Ga", "Ga", "Ga", "Ga", "Ga", "O", "O", "O", "O", "O", "O", "O", "O", "O", "Ga", "Ga", "Ga", "Ga", "Ga", "Ga", "O", "O", "O", "O", "O", "O", "O", "O", "O", "Ga", "Ga", "Ga", "Ga", "Ga", "O", "O", "O", "O", "O", "Ga", "P", "P", "P", "P", "P", "Cr", "Cr", "Cr", "Cr", "Cr", "P", "P", "P", "P", "P", "P", "P", "P", "P", "P", "Cr", "Cr", "Cr", "Cr", "Cr", "P", "P", "P", "P", "P", "P", "P", "P", "P", "P", "Cr", "Cr", "Cr", "Cr", "Cr", "P", "P", "P", "P", "P"], "cartesian_positions_angstrom": [[-6.672, -2.896, -14.314], [-2.208, 1.433, -14.34], [-0.674, 5.775, -14.306], [-3.712, 5.748, -14.311], [-5.223, 1.436, -14.326], [-0.699, 3.282, -13.993], [-2.206, -1.014, -13.984], [-5.199, -1.015, -13.972], [-3.686, 3.294, -13.907], [-6.668, 3.332, -13.833], [-3.76, -0.568, -12.291], [-6.669, -0.949, -12.282], [-2.118, 3.359, -12.175], [-0.866, 7.596, -12.148], [-5.089, 3.663, -12.013], [-3.78, 0.768, -11.505], [-2.131, 4.669, -11.293], [-6.681, 0.224, -11.211], [-6.694, -2.156, -11.163], [-3.713, -1.639, -11.059], [-1.199, -0.004, -10.974], [-0.615, 5.666, -10.798], [-4.985, 5.571, -10.628], [-2.264, 1.557, -10.624], [-5.053, 2.779, -9.806], [-2.607, -1.392, -9.492], [-7.316, -1.383, -9.492], [-3.262, 2.74, -9.092], [-5.797, 4.461, -9.064], [-0.788, 4.454, -9.022], [-0.831, 7.047, -8.948], [-3.493, 5.676, -8.958], [-0.95, 1.526, -8.952], [-5.929, 1.461, -8.879], [-3.245, 0.184, -8.874], [-5.621, -1.508, -8.862], [-0.01, 8.633, -8.175], [-2.52, 4.263, -8.163], [-4.965, 0.076, -8.058], [0.001, 5.771, -7.634], [-2.491, 1.447, -7.581], [-4.974, -2.864, -7.572], [-1.742, 3.01, -6.751], [-4.024, 4.301, -6.744], [-6.716, -2.987, -6.742], [-6.731, 3.026, -6.742], [-1.505, 0.014, -6.73], [-1.734, 5.619, -6.737], [-6.518, 0.022, -6.709], [-4.203, -1.314, -6.675], [-4.2, 1.329, -6.671], [0.002, 2.891, -5.892], [-2.467, -1.446, -5.892], [-5.003, 2.884, -5.9], [-4.971, -0.003, -5.281], [-7.476, -4.308, -5.334], [-2.496, 4.322, -5.322], [-3.24, -0.13, -4.457], [-0.756, 1.572, -4.487], [-3.468, 2.887, -4.473], [-5.747, 4.192, -4.483], [-3.244, 5.876, -4.47], [-5.964, -1.434, -4.468], [-0.763, 4.186, -4.477], [-5.74, 1.569, -4.471], [-0.974, 7.198, -4.482], [-2.492, 1.439, -3.657], [-4.984, -2.878, -3.657], [0.0, 5.755, -3.657], [0.0, 2.878, -3.064], [-2.492, -1.439, -3.064], [-4.984, 2.878, -3.064], [-6.72, 0.128, -2.24], [-1.736, 2.75, -2.24], [-6.498, -2.878, -2.24], [-1.736, 0.128, -2.24], [-4.228, -1.567, -2.24], [-1.513, 5.755, -2.24], [-4.228, 4.445, -2.24], [-6.72, 2.75, -2.24], [-4.005, 1.439, -2.24], [-4.984, 0.0, -1.417], [-7.476, -4.316, -1.417], [-2.492, 4.316, -1.417], [-2.492, 1.439, -0.823], [-4.984, 5.755, -0.823], [-7.476, 1.439, -0.823], [-0.757, 1.311, 0.0], [-5.741, -1.311, 0.0], [-0.979, 4.316, 0.0], [-3.249, 5.627, 0.0], [-0.757, 7.322, 0.0], [-3.471, 0.0, 0.0], [-5.741, 1.311, 0.0], [-3.249, 3.006, 0.0], [-5.963, 4.316, 0.0], [0.0, 2.878, 0.823], [-2.492, -1.439, 0.823], [-4.984, 2.878, 0.823], [-4.984, 0.0, 1.417], [-7.476, -4.316, 1.417], [-2.492, 4.316, 1.417], [-4.228, 1.567, 2.24], [-6.72, -0.128, 2.24], [-4.005, -1.439, 2.24], [-6.72, -2.75, 2.24], [-1.736, -0.128, 2.24], [-6.498, 2.878, 2.24], [-1.736, 5.884, 2.24], [-4.228, 4.188, 2.24], [-1.513, 2.878, 2.24], [-2.492, 1.439, 3.064], [-4.984, -2.878, 3.064], [0.0, 5.755, 3.064], [0.0, 2.878, 3.657], [-2.492, -1.439, 3.657], [-4.984, 2.878, 3.657], [-5.753, -1.565, 4.494], [-3.243, 0.128, 4.476], [-5.967, 1.429, 4.492], [-0.76, 7.059, 4.49], [-5.754, 4.449, 4.484], [-0.974, 1.442, 4.506], [-3.238, 2.752, 4.49], [-0.764, 4.438, 4.496], [-3.476, 5.762, 4.478], [-4.971, -0.01, 5.303], [-7.487, -4.327, 5.323], [-2.502, 4.332, 5.309], [-2.483, 1.421, 5.895], [-4.99, -2.868, 5.894], [-0.023, 5.753, 5.907], [-4.027, 4.305, 6.686], [-4.242, 1.312, 6.688], [-6.71, 3.012, 6.714], [-4.259, -1.319, 6.733], [-1.734, 5.619, 6.755], [-1.532, -0.005, 6.754], [-6.553, -0.002, 6.779], [-6.718, -3.015, 6.781], [-1.731, 2.994, 6.793], [-4.981, 2.871, 7.481], [-0.012, 2.846, 7.624], [-2.505, 7.186, 7.742], [-5.064, 0.005, 8.111], [-2.474, 4.317, 8.131], [-7.475, 4.311, 8.155], [-3.51, 2.9, 8.917], [-3.249, 5.804, 8.904], [-5.759, 1.601, 8.949], [-3.389, -0.16, 8.918], [-0.936, 7.238, 8.954], [-6.064, -1.409, 9.015], [-0.811, 1.548, 9.025], [-5.768, 4.234, 9.086], [-0.822, 4.214, 9.211], [-2.574, 1.345, 9.474], [-4.931, -2.784, 9.54], [-0.057, 5.862, 9.764], [-4.985, 2.834, 10.337], [-0.101, 3.009, 10.675], [-3.54, 1.638, 11.068], [-6.63, 2.399, 11.287], [-4.786, -2.194, 11.304], [-6.464, 0.062, 11.324], [-4.569, 4.052, 11.628], [-2.965, -1.378, 12.129], [-0.408, 1.352, 12.327], [-1.765, 5.281, 12.366], [-6.47, 1.205, 12.435], [-4.858, 5.308, 12.482], [-3.45, 0.852, 12.51], [-6.406, -2.95, 14.142], [-1.896, 1.398, 14.134], [-4.929, 1.317, 14.151], [-3.376, 5.708, 14.164], [-0.429, 5.669, 14.197], [-6.393, 3.219, 14.606], [-3.376, 3.216, 14.619], [-4.919, -1.107, 14.6], [-0.416, 3.206, 14.577], [-1.919, -1.089, 14.684], [-6.393, 0.774, 15.878], [-0.418, 0.793, 15.845], [-1.909, 5.097, 15.888], [-3.397, 0.808, 15.883], [-4.878, 5.134, 15.881], [-6.384, -1.648, 16.497], [-0.406, 7.003, 16.498], [-1.929, 2.667, 16.506], [-3.408, -1.633, 16.514], [-4.883, 2.677, 16.471], [-6.387, 3.407, 18.097], [-0.411, 3.402, 18.104], [-1.904, -0.919, 18.12], [-3.404, 3.395, 18.12], [-4.907, -0.918, 18.115], [-6.396, -2.947, 18.474], [-0.408, 5.67, 18.478], [-1.911, 1.353, 18.497], [-3.404, 5.67, 18.496], [-4.902, 1.351, 18.473], [-6.384, 2.077, 20.075], [-0.396, 2.104, 20.103], [-1.897, 6.396, 20.09], [-3.425, 2.07, 20.091], [-4.92, -2.24, 20.101], [-6.405, -0.339, 20.732], [-0.396, 8.302, 20.66], [-1.854, 3.991, 20.73], [-3.443, -0.337, 20.689], [-4.912, 3.953, 20.631]]}}, {"contact_face": "(001)", "contact_strains_percent": [6.2, -0.6], "area_angstrom2": 64.5, "formula": "Cr25Ga57O86P55", "electron_barrier_eV": 1.74, "hole_barrier_eV": 2.88, "interface_energy_J_per_m2": 1.83, "rough_electron_barriers_at_the_semiconductors_upper_and_lower_faces_from_the_field_in_its_middle_eV": [3.68, -0.19], "k_mesh": [4, 4, 1], "largest_force_eV_per_angstrom": 0.043, "relaxation_settled": true, "thickest_mixed_layer_angstrom": 0.0, "contact_atoms": 80, "contact_atoms_over_3.6_angstrom_from_the_semiconductors": 62, "structure_from_the_learned_potential": {"lattice_angstrom": [[0.0, 8.633, 0.0], [-7.476, -4.317, 0.0], [-1.518, -3.355, 40.0]], "species": ["P", "P", "P", "P", "P", "Cr", "Cr", "Cr", "Cr", "Cr", "P", "P", "P", "P", "P", "Ga", "O", "O", "O", "O", "O", "Ga", "Ga", "Ga", "Ga", "Ga", "O", "O", "O", "O", "O", "O", "O", "O", "O", "Ga", "Ga", "Ga", "Ga", "Ga", "Ga", "O", "O", "O", "O", "O", "O", "O", "O", "O", "Ga", "Ga", "Ga", "Ga", "Ga", "Ga", "O", "O", "O", "O", "O", "O", "O", "O", "O", "Ga", "Ga", "Ga", "Ga", "Ga", "Ga", "O", "O", "O", "O", "O", "O", "O", "O", "O", "Ga", "Ga", "Ga", "Ga", "Ga", "Ga", "O", "O", "O", "O", "O", "O", "O", "O", "O", "Ga", "Ga", "Ga", "Ga", "Ga", "Ga", "O", "O", "O", "O", "O", "O", "O", "O", "O", "Ga", "Ga", "Ga", "Ga", "Ga", "Ga", "O", "O", "O", "O", "O", "O", "O", "O", "O", "Ga", "Ga", "Ga", "Ga", "Ga", "Ga", "O", "O", "O", "O", "O", "O", "O", "O", "O", "Ga", "Ga", "Ga", "Ga", "Ga", "Ga", "O", "O", "O", "O", "O", "O", "O", "O", "O", "Ga", "Ga", "Ga", "P", "P", "P", "P", "P", "P", "P", "P", "P", "P", "Cr", "Cr", "Cr", "Cr", "Cr", "P", "P", "P", "P", "P", "P", "P", "P", "P", "P", "Cr", "Cr", "Cr", "Cr", "Cr", "P", "P", "P", "P", "P", "P", "P", "P", "P", "P", "Cr", "Cr", "Cr", "Cr", "Cr", "P", "P", "P", "P", "P", "P", "P", "P", "P", "P", "Cr", "Cr", "Cr", "Cr", "Cr", "P", "P", "P", "P", "P"], "cartesian_positions_angstrom": [[-4.304, -1.46, -14.651], [-5.84, 4.537, -14.626], [-1.336, 3.708, -14.569], [-7.328, 1.952, -14.562], [-2.833, 1.128, -14.551], [-6.634, -1.857, -14.219], [-5.191, 0.74, -14.168], [-3.685, 3.332, -14.134], [-2.154, 5.899, -14.081], [-0.638, -0.163, -14.068], [-7.39, -3.08, -12.42], [-4.647, 2.157, -12.413], [-5.824, -0.527, -12.443], [-1.312, 7.105, -12.25], [-3.19, 4.727, -12.302], [-5.11, -2.705, -11.956], [-5.724, 2.783, -11.358], [-0.858, 2.022, -11.306], [-3.737, 1.459, -11.376], [-6.82, -0.071, -11.24], [-2.249, -0.749, -11.13], [-7.355, 1.649, -10.567], [-2.308, 1.236, -10.301], [-7.428, -1.373, -9.722], [-4.94, 2.96, -9.563], [-2.523, 7.142, -9.407], [-0.697, 7.086, -9.028], [-5.96, 1.464, -9.053], [-0.799, 4.492, -9.108], [-5.731, -1.488, -9.037], [-3.166, 2.769, -9.122], [-3.431, 5.666, -9.019], [-5.814, 4.445, -9.004], [-3.245, 0.153, -8.93], [-0.956, 1.436, -8.918], [-5.027, 0.011, -8.124], [-2.463, 4.296, -8.144], [-7.434, 4.326, -8.063], [-4.988, -2.872, -7.773], [-7.479, 1.443, -7.581], [-2.479, 1.43, -7.466], [-4.224, -1.316, -6.805], [-4.006, 4.304, -6.807], [-4.243, 1.345, -6.779], [-1.725, 5.642, -6.776], [-1.514, -0.033, -6.74], [-6.694, -2.997, -6.755], [-6.512, 0.016, -6.767], [-6.72, 2.989, -6.739], [-1.711, 3.012, -6.767], [0.031, 2.867, -5.898], [-2.523, -1.461, -5.887], [-4.981, 2.913, -5.897], [-4.989, 0.009, -5.303], [-7.477, -4.326, -5.276], [-2.49, 4.316, -5.316], [-3.252, -0.122, -4.521], [-0.762, 1.566, -4.514], [-3.463, 2.874, -4.521], [-5.734, 4.19, -4.503], [-3.256, 5.881, -4.519], [-5.957, -1.438, -4.512], [-0.75, 4.188, -4.52], [-5.742, 1.574, -4.51], [-0.988, 7.186, -4.5], [-2.492, 1.439, -3.657], [-4.984, -2.878, -3.657], [0.0, 5.755, -3.657], [0.0, 2.878, -3.064], [-2.492, -1.439, -3.064], [-4.984, 2.878, -3.064], [-6.72, 0.128, -2.24], [-1.736, 2.75, -2.24], [-6.498, -2.878, -2.24], [-1.736, 0.128, -2.24], [-4.228, -1.567, -2.24], [-1.513, 5.755, -2.24], [-4.228, 4.445, -2.24], [-6.72, 2.75, -2.24], [-4.005, 1.439, -2.24], [-4.984, 0.0, -1.417], [-7.476, -4.316, -1.417], [-2.492, 4.316, -1.417], [-2.492, 1.439, -0.823], [-4.984, 5.755, -0.823], [-7.476, 1.439, -0.823], [-0.757, 1.311, 0.0], [-5.741, -1.311, 0.0], [-0.979, 4.316, 0.0], [-3.249, 5.627, 0.0], [-0.757, 7.322, 0.0], [-3.471, 0.0, 0.0], [-5.741, 1.311, 0.0], [-3.249, 3.006, 0.0], [-5.963, 4.316, 0.0], [0.0, 2.878, 0.823], [-2.492, -1.439, 0.823], [-4.984, 2.878, 0.823], [-4.984, 0.0, 1.417], [-7.476, -4.316, 1.417], [-2.492, 4.316, 1.417], [-4.228, 1.567, 2.24], [-6.72, -0.128, 2.24], [-4.005, -1.439, 2.24], [-6.72, -2.75, 2.24], [-1.736, -0.128, 2.24], [-6.498, 2.878, 2.24], [-1.736, 5.884, 2.24], [-4.228, 4.188, 2.24], [-1.513, 2.878, 2.24], [-2.492, 1.439, 3.064], [-4.984, -2.878, 3.064], [0.0, 5.755, 3.064], [0.0, 2.878, 3.657], [-2.492, -1.439, 3.657], [-4.984, 2.878, 3.657], [-5.736, -1.568, 4.457], [-3.256, 0.134, 4.462], [-5.963, 1.432, 4.462], [-0.748, 7.072, 4.464], [-5.747, 4.45, 4.466], [-0.98, 1.432, 4.462], [-3.24, 2.755, 4.462], [-0.761, 4.449, 4.46], [-3.472, 5.746, 4.457], [-4.987, -0.007, 5.307], [-7.479, -4.313, 5.318], [-2.488, 4.321, 5.31], [-2.498, 1.44, 5.885], [-4.987, -2.883, 5.89], [0.006, 5.764, 5.893], [-4.21, -1.331, 6.705], [-1.73, 5.653, 6.706], [-6.52, -0.011, 6.709], [-1.534, -0.007, 6.719], [-4.23, 1.347, 6.721], [-4.023, 4.302, 6.724], [-6.724, -2.974, 6.725], [-1.712, 2.987, 6.724], [-6.692, 3.003, 6.727], [-2.481, 7.188, 7.713], [-0.005, 2.88, 7.738], [-4.984, 2.889, 7.748], [-5.009, 0.02, 8.061], [-2.489, 4.305, 8.078], [-7.465, -4.311, 8.093], [-3.342, -0.146, 8.924], [-3.192, 5.814, 8.953], [-0.825, 4.206, 8.955], [-5.934, -1.358, 8.964], [-5.785, 4.251, 8.972], [-0.922, 7.261, 8.975], [-5.722, 1.518, 8.977], [-3.421, 2.926, 8.991], [-0.742, 1.492, 8.992], [-4.95, -2.818, 9.269], [-2.511, 1.405, 9.235], [-0.007, 5.758, 9.349], [-1.505, 3.031, 11.875], [-6.016, 3.857, 11.884], [-2.975, 0.548, 11.898], [-4.567, -2.196, 11.906], [-0.043, 5.648, 11.94], [-3.17, 5.698, 13.248], [-1.669, -0.327, 13.252], [-6.147, 0.52, 13.266], [-0.18, 2.25, 13.268], [-4.66, 3.124, 13.273], [-3.975, -0.728, 13.804], [-0.979, 4.448, 13.836], [-6.962, 2.713, 13.849], [-5.472, 5.304, 13.851], [-2.469, 1.865, 13.866], [-3.908, 0.961, 15.458], [-5.405, -1.631, 15.453], [-2.414, 3.556, 15.468], [-6.903, 4.409, 15.469], [-0.927, 6.143, 15.459], [-5.842, 2.07, 15.826], [-7.335, -0.513, 15.824], [-4.346, 4.666, 15.825], [-1.353, 1.21, 15.83], [-2.857, -1.376, 15.813], [-2.763, 0.292, 17.441], [-4.256, -2.291, 17.439], [-1.262, 2.887, 17.445], [-5.75, 3.746, 17.446], [-7.25, 1.159, 17.444], [-0.6, 7.681, 18.121], [-2.096, 5.094, 18.12], [-6.579, -2.677, 18.119], [-3.589, 2.499, 18.117], [-5.087, -0.087, 18.122], [-3.017, -1.284, 19.236], [-4.513, 4.761, 19.236], [-1.522, 1.305, 19.238], [-6.009, 2.169, 19.239], [-0.027, 3.896, 19.237], [-0.862, 6.105, 19.916], [-2.358, 3.515, 19.912], [-6.844, 4.381, 19.916], [-3.852, 0.925, 19.916], [-5.346, -1.664, 19.914], [-5.254, 0.008, 21.535], [-6.752, -2.577, 21.536], [-3.76, 2.601, 21.532], [-0.765, 7.778, 21.542], [-2.266, 5.189, 21.53], [-7.19, 1.124, 21.903], [-1.216, 2.856, 21.903], [-5.685, 3.718, 21.901], [-2.704, 0.259, 21.907], [-4.194, -2.33, 21.898], [-4.094, -0.669, 23.517], [-5.579, 5.388, 23.51], [-2.61, 1.933, 23.521], [-7.071, 2.784, 23.509], [-1.123, 4.519, 23.521], [-1.971, 6.717, 24.165], [-3.455, 4.146, 24.221], [-0.473, 0.714, 24.139], [-4.934, 1.56, 24.179], [-6.438, -1.012, 24.148]]}, "structure_relaxed_in_r2scan": {"lattice_angstrom": [[0.0, 8.633, 0.0], [-7.476, -4.317, 0.0], [-1.512, -3.38, 39.941]], "species": ["P", "P", "P", "P", "P", "Cr", "Cr", "Cr", "Cr", "Cr", "P", "P", "P", "P", "P", "Ga", "O", "O", "O", "O", "O", "Ga", "Ga", "Ga", "Ga", "Ga", "O", "O", "O", "O", "O", "O", "O", "O", "O", "Ga", "Ga", "Ga", "Ga", "Ga", "Ga", "O", "O", "O", "O", "O", "O", "O", "O", "O", "Ga", "Ga", "Ga", "Ga", "Ga", "Ga", "O", "O", "O", "O", "O", "O", "O", "O", "O", "Ga", "Ga", "Ga", "Ga", "Ga", "Ga", "O", "O", "O", "O", "O", "O", "O", "O", "O", "Ga", "Ga", "Ga", "Ga", "Ga", "Ga", "O", "O", "O", "O", "O", "O", "O", "O", "O", "Ga", "Ga", "Ga", "Ga", "Ga", "Ga", "O", "O", "O", "O", "O", "O", "O", "O", "O", "Ga", "Ga", "Ga", "Ga", "Ga", "Ga", "O", "O", "O", "O", "O", "O", "O", "O", "O", "Ga", "Ga", "Ga", "Ga", "Ga", "Ga", "O", "O", "O", "O", "O", "O", "O", "O", "O", "Ga", "Ga", "Ga", "Ga", "Ga", "Ga", "O", "O", "O", "O", "O", "O", "O", "O", "O", "Ga", "Ga", "Ga", "P", "P", "P", "P", "P", "P", "P", "P", "P", "P", "Cr", "Cr", "Cr", "Cr", "Cr", "P", "P", "P", "P", "P", "P", "P", "P", "P", "P", "Cr", "Cr", "Cr", "Cr", "Cr", "P", "P", "P", "P", "P", "P", "P", "P", "P", "P", "Cr", "Cr", "Cr", "Cr", "Cr", "P", "P", "P", "P", "P", "P", "P", "P", "P", "P", "Cr", "Cr", "Cr", "Cr", "Cr", "P", "P", "P", "P", "P"], "cartesian_positions_angstrom": [[-4.345, -1.408, -14.566], [-5.862, 4.563, -14.548], [-1.354, 3.747, -14.516], [-7.329, 1.984, -14.488], [-2.838, 1.146, -14.503], [-6.667, -1.832, -14.213], [-5.215, 0.776, -14.135], [-3.716, 3.38, -14.119], [-2.187, 5.923, -14.057], [-0.66, -0.135, -14.055], [-7.365, -3.072, -12.414], [-4.651, 2.191, -12.397], [-5.811, -0.523, -12.436], [-1.281, 7.139, -12.258], [-3.112, 4.698, -12.297], [-5.072, -2.704, -11.961], [-5.698, 2.797, -11.31], [-0.83, 2.02, -11.287], [-3.712, 1.472, -11.403], [-6.783, -0.077, -11.202], [-2.223, -0.731, -11.117], [-7.341, 1.665, -10.605], [-2.301, 1.219, -10.319], [-7.422, -1.377, -9.727], [-4.942, 2.962, -9.533], [-2.52, 7.139, -9.419], [-0.699, 7.082, -9.004], [-5.957, 1.464, -9.019], [-0.794, 4.471, -9.069], [-5.744, -1.496, -8.994], [-3.173, 2.76, -9.086], [-3.427, 5.674, -8.99], [-5.81, 4.438, -8.958], [-3.25, 0.143, -8.93], [-0.967, 1.427, -8.903], [-5.025, 0.009, -8.12], [-2.461, 4.295, -8.135], [-7.445, 4.323, -8.053], [-4.991, -2.87, -7.758], [-7.476, 1.438, -7.593], [-2.48, 1.433, -7.482], [-4.224, -1.315, -6.784], [-4.006, 4.307, -6.784], [-4.239, 1.34, -6.766], [-1.719, 5.636, -6.756], [-1.523, -0.027, -6.726], [-6.7, -3.003, -6.733], [-6.511, 0.019, -6.744], [-6.727, 2.984, -6.718], [-1.716, 3.008, -6.748], [0.028, 2.868, -5.895], [-2.519, -1.462, -5.886], [-4.984, 2.908, -5.893], [-4.988, 0.006, -5.303], [-7.476, -4.325, -5.274], [-2.49, 4.315, -5.314], [-3.254, -0.123, -4.513], [-0.76, 1.565, -4.503], [-3.465, 2.876, -4.511], [-5.735, 4.189, -4.495], [-3.254, 5.879, -4.511], [-5.959, -1.437, -4.503], [-0.752, 4.187, -4.509], [-5.739, 1.57, -4.5], [-0.988, 7.189, -4.489], [-2.492, 1.439, -3.657], [-4.984, -2.878, -3.657], [0.0, 5.755, -3.657], [0.0, 2.878, -3.064], [-2.492, -1.439, -3.064], [-4.984, 2.878, -3.064], [-6.72, 0.128, -2.24], [-1.736, 2.75, -2.24], [-6.498, -2.878, -2.24], [-1.736, 0.128, -2.24], [-4.228, -1.567, -2.24], [-1.513, 5.755, -2.24], [-4.228, 4.445, -2.24], [-6.72, 2.75, -2.24], [-4.005, 1.439, -2.24], [-4.984, 0.0, -1.417], [-7.476, -4.316, -1.417], [-2.492, 4.316, -1.417], [-2.492, 1.439, -0.823], [-4.984, 5.755, -0.823], [-7.476, 1.439, -0.823], [-0.757, 1.311, 0.0], [-5.741, -1.311, 0.0], [-0.979, 4.316, 0.0], [-3.249, 5.627, 0.0], [-0.757, 7.322, 0.0], [-3.471, 0.0, 0.0], [-5.741, 1.311, 0.0], [-3.249, 3.006, 0.0], [-5.963, 4.316, 0.0], [0.0, 2.878, 0.823], [-2.492, -1.439, 0.823], [-4.984, 2.878, 0.823], [-4.984, 0.0, 1.417], [-7.476, -4.316, 1.417], [-2.492, 4.316, 1.417], [-4.228, 1.567, 2.24], [-6.72, -0.128, 2.24], [-4.005, -1.439, 2.24], [-6.72, -2.75, 2.24], [-1.736, -0.128, 2.24], [-6.498, 2.878, 2.24], [-1.736, 5.884, 2.24], [-4.228, 4.188, 2.24], [-1.513, 2.878, 2.24], [-2.492, 1.439, 3.064], [-4.984, -2.878, 3.064], [0.0, 5.755, 3.064], [0.0, 2.878, 3.657], [-2.492, -1.439, 3.657], [-4.984, 2.878, 3.657], [-5.735, -1.566, 4.45], [-3.257, 0.132, 4.454], [-5.961, 1.431, 4.454], [-0.748, 7.072, 4.455], [-5.747, 4.449, 4.456], [-0.979, 1.43, 4.453], [-3.24, 2.754, 4.454], [-0.762, 4.448, 4.453], [-3.47, 5.746, 4.45], [-4.985, -0.006, 5.304], [-7.476, -4.315, 5.312], [-2.489, 4.319, 5.307], [-2.492, 1.438, 5.88], [-4.984, -2.883, 5.885], [0.007, 5.76, 5.89], [-4.204, -1.332, 6.698], [-1.73, 5.651, 6.697], [-6.519, -0.015, 6.698], [-1.535, -0.012, 6.708], [-4.225, 1.343, 6.708], [-4.021, 4.299, 6.707], [-6.722, -2.975, 6.708], [-1.708, 2.986, 6.712], [-6.688, 3.0, 6.708], [-2.478, 7.185, 7.709], [0.001, 2.877, 7.726], [-4.98, 2.882, 7.73], [-5.0, 0.012, 8.05], [-2.484, 4.306, 8.066], [-7.463, -4.317, 8.073], [-3.332, -0.14, 8.916], [-3.194, 5.809, 8.948], [-0.82, 4.205, 8.942], [-5.924, -1.367, 8.949], [-5.782, 4.241, 8.937], [-0.916, 7.254, 8.955], [-5.718, 1.508, 8.958], [-3.416, 2.924, 8.966], [-0.732, 1.488, 8.971], [-4.952, -2.833, 9.256], [-2.499, 1.411, 9.218], [0.001, 5.755, 9.333], [-1.596, 3.048, 11.907], [-6.086, 3.927, 11.918], [-3.054, 0.573, 11.917], [-4.624, -2.168, 11.914], [-0.105, 5.683, 11.939], [-3.226, 5.726, 13.259], [-1.722, -0.29, 13.259], [-6.202, 0.554, 13.261], [-0.23, 2.28, 13.275], [-4.714, 3.151, 13.277], [-4.014, -0.707, 13.805], [-1.018, 4.468, 13.836], [-6.998, 2.736, 13.853], [-5.508, 5.323, 13.866], [-2.506, 1.885, 13.879], [-3.929, 0.965, 15.486], [-5.424, -1.618, 15.479], [-2.43, 3.566, 15.497], [-6.92, 4.415, 15.501], [-0.947, 6.15, 15.482], [-5.867, 2.083, 15.786], [-7.363, -0.499, 15.782], [-4.37, 4.678, 15.786], [-1.376, 1.221, 15.789], [-2.887, -1.36, 15.775], [-2.77, 0.295, 17.42], [-4.266, -2.286, 17.415], [-1.266, 2.888, 17.42], [-5.753, 3.746, 17.423], [-7.257, 1.162, 17.418], [-0.602, 7.68, 18.113], [-2.099, 5.093, 18.113], [-6.582, -2.678, 18.109], [-3.592, 2.498, 18.111], [-5.089, -0.088, 18.111], [-3.008, -1.292, 19.234], [-4.503, 4.755, 19.236], [-1.511, 1.302, 19.235], [-5.998, 2.162, 19.236], [-0.019, 3.889, 19.232], [-0.846, 6.094, 19.918], [-2.345, 3.505, 19.915], [-6.826, 4.373, 19.919], [-3.837, 0.914, 19.924], [-5.329, -1.675, 19.916], [-5.217, -0.02, 21.549], [-6.718, -2.595, 21.544], [-3.724, 2.579, 21.55], [-0.723, 7.75, 21.55], [-2.226, 5.162, 21.547], [-7.173, 1.106, 21.888], [-1.202, 2.844, 21.887], [-5.67, 3.713, 21.892], [-2.685, 0.25, 21.899], [-4.176, -2.342, 21.883], [-4.062, -0.693, 23.51], [-5.556, 5.393, 23.495], [-2.586, 1.915, 23.508], [-7.04, 2.756, 23.491], [-1.094, 4.504, 23.499], [-1.965, 6.702, 24.087], [-3.451, 4.156, 24.171], [-0.47, 0.731, 24.093], [-4.939, 1.564, 24.12], [-6.44, -1.03, 24.095]]}}], "notes_on_the_results": {"notes": ["at electron barriers under 0.27 eV the Fermi level is inside r²SCAN's own conduction band, whose electrons may hold the barrier up", "the search could add or remove atoms at the chemical potentials given, as if from a reservoir, and the interface energy includes what that gained; had the two crystals been their only source, with pure elements left over, the same cells would give 2.04 J/m², or less if those elements reacted in turn"]}, "run_times": ["structure search with the learned potential PET-MAD, 2 runs (212 to 223 atoms): 1,564 to 1,855 s each on 16 vCPUs (AMD EPYC).", "r²SCAN relaxation in our DFT code, 2 runs (212 to 223 atoms): 316 to 439 s each on 16 vCPUs (AMD EPYC).", "r²SCAN single point in our DFT code (212 atoms): 2,478 s on 16 vCPUs (Intel Xeon).", "r²SCAN single point in our DFT code (223 atoms): 519 s on 16 vCPUs (Intel Xeon)."]}